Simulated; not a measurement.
{"formula": "Sr2CuO2Cl", "space_group": "R-3m", "property": "spin–orbit splittings at the band edges", "method": {"name": "r²SCAN with spin–orbit coupling", "program": "dft", "known_error": "In our tests on 11 semiconductors with no atom heavier than tellurium, r²SCAN's split-off energies were typically 5% under the measured ones (in Carrier and Wei, arXiv:cond-mat/0403409), while its gaps are usually too narrow, and its spin splittings have had only one test against measurement (Sakano et al., arXiv:1205.3005)."}, "notes": ["The bands, and so the gap, were made self-consistent with spin–orbit coupling, with no atom moved.", "The crystal has an inversion, which with time reversal keeps every level twofold, so no band's spins are split.", "Coordinates of k are in the reciprocal axes of the conventional cell.", "The remaining notes are on the crystal's structure and ground state.", "r²SCAN puts Cu's and Ag's filled d levels too high, so such a compound's gap is typically 0.8 to 1.5 eV too narrow, and can close."], "structure": {"cell": {"a": 4.012, "c": 27.456}, "sites": [["Sr", "6c", 0, 0, 0.2441], ["Cu", "3a", 0, 0, 0], ["O", "6c", 0, 0, 0.0653], ["Cl", "3b", 0, 0, 0.5]], "relaxed_in": "r²SCAN", "starting_structure": "a measured one from the Crystallography Open Database"}, "values": {"r²SCAN_gap_without_the_coupling_eV": 2.86, "r²SCAN_gap_with_the_coupling_eV": 2.85, "valence_top_at": "zone-boundary point k = (0.5, 0, 0.5)", "conduction_bottom_at": "Γ", "valence_spin_splitting_meV": 0, "valence_spin_splitting_coefficient_α_eV_Å": 0, "conduction_spin_splitting_meV": 0, "conduction_spin_splitting_coefficient_α_eV_Å": 0}, "ground_state": {"method": "r²SCAN", "program": "dft", "energy_above_hull_meV_per_atom": 0, "magnetic_order": "none"}, "notes_on_the_results": {"notes": ["Without the coupling, neither edge is a threefold level that lies clear of the other bands, so no split-off energy is given.", "The remaining notes are on the crystal's structure and ground state.", "The crystal's relaxation began in space group P3_121 with 18 atoms in the primitive cell, and ended within 0.03 Å of the higher symmetry of space group R-3m."]}, "run_times": {"this_property": ["r²SCAN+SOC single point with band energies (6 atoms, 100 k-points, with a search for the band edges over many further k-points): 10 s on 16 vCPUs (AMD EPYC)."]}}